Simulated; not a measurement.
{"formula": "V3OF7", "space_group": "C222_1", "property": "orbital make-up of the electronic states", "method": {"name": "r²SCAN+U (U = 1 eV on V), with Löwdin's projections of the states", "program": "our DFT code", "known_error": "In our tests on eleven compounds of Cr to Ni, VASP's U, which acts on other orbitals than our DFT code's, gave the d states 1 to 9 points more of the valence edge, in one made the lowest empty state another band's, and moved the d states' centre up by up to 0.4 eV and the anion's p down by up to 0.6 in the five where those were compared, while another choice of orbitals often changes a share by 10 to 60% of itself."}, "notes": ["Our DFT code projects the states on free atoms' orbitals, made orthogonal by Löwdin's method, and our own script averages over energy, so counts and shares are approximate.", "A shell's centre is the mean energy of the middle 80% of its filled states, over all its element's atoms, and its marks are the means around their 10% and 90% points. Its count includes its share of the bonds, so a formally empty shell has one too.", "What a shell has below the lowest energy that is counted, as in the 2s bands of N, O and F, is left out, so its count can be short.", "Energies are from the valence-band top, and states are counted down to −12 eV. A shell may have gaps between its marks, so its centre is a mean and needn't be a level. Weight in a distant band can pull a mark far out, and the centre too.", "The U lowers the filled states of the shell that it acts on and raises the empty ones, so these figures depend on its size.", "The shares of the highest filled and the lowest empty state are means over any states that are degenerate with them. Those within 0.3 eV can differ, since a flatter band nearby can outweigh that state.", "The rest of the states lies in shells that aren't named, such as most elements' outer s, or in no orbital, as between the atoms. Most metals' empty p shells aren't projected on, so their neighbours' counts and shares take in part of that weight.", "The remaining notes are on the crystal's structure and ground state.", "In our tests on five chlorides and bromides, the gap in r²SCAN with a U was up to 1.5 eV too narrow. We have tested no fluoride, whose gap may be several eV too narrow.", "r²SCAN+U can choose the wrong magnetic order, or give one to a crystal that really has none.", "With a U, an order of the d orbitals can distort a crystal far more than it really does."], "caution": "The crystal's structure or ground state is in some doubt; see the notes after the results.", "values": {"filled_shells": {"V 3d": {"electrons_per_atom": 3.0, "centre_eV": -2.6, "lower_mark_eV": -6.9, "upper_mark_eV": -0.2}, "O 2p": {"electrons_per_atom": 4.7, "centre_eV": -4.27, "lower_mark_eV": -5.9, "upper_mark_eV": -3.6}, "F 2p": {"electrons_per_atom": 5.6, "centre_eV": -5.66, "lower_mark_eV": -7.3, "upper_mark_eV": -4.0}}, "shares_within_0.3_eV_of_the_valence_band_top_percent": {"V 3d": 88, "F 2p": 11, "the rest": 1}, "shares_within_0.3_eV_of_the_conduction_band_bottom_percent": {"V 3d": 77, "O 2p": 15, "F 2p": 6, "the rest": 2}, "shares_of_the_highest_filled_state_percent": {"V 3d": 86, "F 2p": 13, "the rest": 1}, "shares_of_the_lowest_empty_state_percent": {"V 3d": 86, "O 2p": 8, "F 2p": 5, "the rest": 1}, "other_spins_edge_below_the_valence_band_top_eV": 3.62, "other_spins_edge_above_the_conduction_band_bottom_eV": 1.31, "top_and_bottom_have_opposite_spins": false}, "structure": {"cell": {"a": 3.952, "b": 15.006, "c": 9.809}, "sites": [["V", "4b", 0, 0.0411, 0.25], ["V", "8c", 0.0017, 0.18, 0.9259], ["O", "4b", 0, 0.7923, 0.25], ["F", "4b", 0, 0.5394, 0.25], ["F", "8c", 0.0018, 0.3023, 0.0343], ["F", "8c", 0.0044, 0.1349, 0.1159], ["F", "8c", 0.0074, 0.0526, 0.6146]], "relaxed_in": "r²SCAN+U (U = 1 eV on V)", "starting_structure": "a calculated one from the Alexandria database"}, "ground_state": {"method": "r²SCAN+U", "program": "our DFT code", "energy_above_hull_meV_per_atom": 82, "magnetic_order": "ferromagnetic", "kind_of_order_is_decided_in_this_method": false}, "notes_on_the_results": {"notes": ["The remaining notes are on the crystal's structure and ground state.", "The crystal's structure is within 0.1 Å of space group Cmcm.", "The crystal's relaxation began in space group Cmcm with 22 atoms in the primitive cell, and didn't keep that symmetry.", "The magnetic order is undecided, since the lowest states are too close to rank with confidence.", "The gap depends on the order: in r²SCAN+U and on the same k-points, another state, with opposed spins and no net moment, has a gap that is 0.08 eV wider.", "The electrons with a U may settle in several states, and this is the lowest that a search found in this cell."]}, "run_times": {"this_property": ["Our DFT code, r²SCAN+U single point with density of states (22 atoms, 147 k-points, 1,350-point k-mesh for the density of states, spin-polarised): 5.7 min on 16 vCPUs (AMD EPYC)."]}}